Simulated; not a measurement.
{"formula": "CsOsOBr4", "space_group": "C2/m", "property": "electric field gradients and quadrupole couplings", "method": {"name": "r²SCAN+rVV10", "program": "dft", "known_error": "These runs use the DFT code's usual PAW data, as the ground state did."}, "notes": ["The gradients are for atoms at rest. Vzz is the tensor's principal value of largest size. A coupling is the size of eQVzz/h, for the isotope's tabulated quadrupole moment Q (Stone, IAEA, INDC(NDS)-0833, 2021). A site's number counts its element's sites in the structure's order.", "Spin–orbit coupling is left out, which can move the gradients at and beside Os. In our tests it moved some heavy elements' by next to nothing, and Bi's in Bi₂Se₃ by over half.", "We haven't compared a gradient at Os with measurement, so the known error doesn't cover it.", "The gradients are those of the magnetic state, whose order, uneven filling of the orbitals or slight distortion can give a site a gradient or an asymmetry that the structure's symmetry forbids. Where it makes a site's atoms differ, the largest is given. An NQR line leaves out the hyperfine field of that order, which would split it.", "The gradient at Os depends on how its open d shell is filled, which spin–orbit coupling, left out here, can change. In our tests on four salts of Fe with nearly degenerate d orbitals, the splittings were mostly 1.6 to 3 times too large.", "The remaining notes are on the crystal's structure and ground state.", "Without a U, the gap in r²SCAN+rVV10 of a compound with moments on an open d shell can be several times too narrow.", "r²SCAN+rVV10 can choose the wrong magnetic order, or give one to a crystal that really has none."], "caution": "Some of these results are doubtful; see the notes after them.", "structure": {"cell": {"a": 12.886, "b": 3.769, "c": 8.432, "beta": 110.66}, "sites": [["Cs", "2a", 0, 0, 0], ["Os", "2d", 0, 0.5, 0.5], ["O", "2c", 0, 0, 0.5], ["Br", "4i", 0.346, 0, 0.2145], ["Br", "4i", 0.3593, 0, 0.6379]], "relaxed_in": "r²SCAN+rVV10", "starting_structure": "a calculated one from the Open Quantum Materials Database"}, "values": {"sites": {"Cs": {"Vzz_1e21_V_per_m2": 9.35, "asymmetry": 0.87, "isotope": "133Cs", "quadrupole_coupling_size_MHz": 0.776, "highest_NQR_line_MHz": 0.153}, "Os": {"Vzz_1e21_V_per_m2": -37.7, "asymmetry": 0.31, "Vzz_axis": "along b (towards a neighbouring O)", "isotope": "189Os", "quadrupole_coupling_size_MHz": 783, "highest_NQR_line_MHz": 398}, "O": {"Vzz_1e21_V_per_m2": 5.25, "asymmetry": 0.14, "isotope": "17O", "quadrupole_coupling_size_MHz": 3.25, "highest_NQR_line_MHz": 0.97}, "Br1": {"Vzz_1e21_V_per_m2": 45.2, "asymmetry": 0.32, "isotope": "79Br", "quadrupole_coupling_size_MHz": 337, "highest_NQR_line_MHz": 172}, "Br2": {"Vzz_1e21_V_per_m2": 40.9, "asymmetry": 0.48, "isotope": "79Br", "quadrupole_coupling_size_MHz": 306, "highest_NQR_line_MHz": 159}}}, "ground_state": {"method": "r²SCAN+rVV10", "program": "dft", "energy_above_hull_meV_per_atom": 53, "magnetic_order": "antiferromagnetic"}, "notes_on_the_results": {"notes": ["Where the asymmetry is near 1, Vzz's sign and axis say little.", "The remaining notes are on the crystal's structure and ground state.", "The crystal's strongest bonds, judged by their lengths, formed layers before its relaxation, and now form a three-dimensional network.", "The ground state leaves out spin–orbit coupling, which is strong on Os, and can change or remove the moments, and with them the order and any gap.", "A further run with spin–orbit coupling ended with markedly other moments than the ground state's, which may or may not be the coupling's doing."]}, "run_times": {"this_property": ["r²SCAN+rVV10 single point with electric field gradients (14 atoms, 280 k-points, spin-polarised): 59 s on 16 vCPUs (Intel Xeon)."]}}